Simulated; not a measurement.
{"formula": "BaPtO3", "space_group": "P6_3mc", "property": "refractive index and optical absorption", "method": {"name": "r²SCAN by independent particles, moved to HSE06's gap, without excitons, local fields, phonons or spin–orbit coupling", "program": "dft", "known_error": "In our tests on 54 crystals with direct gaps over 1.2 eV, it missed the refractive index measured below the gap by 3% on average, while Abbe numbers were about a quarter too high, and absorption near the edge was often only half the measured."}, "notes": ["If p, d or f levels of Pt form a band edge, spin–orbit coupling mixes them, which can brighten a weak or forbidden transition, though not one that parity forbids.", "If this gap lies between the filled and the empty d levels of Pt, excitations within that shell can absorb light far below it.", "The onsets share the error of HSE06's gap. We have no test on such crystals, and in our tests on nine compounds of Pd, Pt or Ir without moments, none an oxide, fluoride or chloride, HSE06 missed the measured gap by 0.3 eV on average, either way.", "The remaining notes are on the crystal's structure and ground state.", "In our tests on compounds of Rh, Ir, Pd, Pt or Au with oxygen or a halogen, the gap in r²SCAN was typically 30 to 50% narrower than HSE06's, which may itself be too wide.", "With spin–orbit coupling a gap in r²SCAN is usually too narrow, so it needn't be nearer the real one than the gap without."], "caution": "Some of these results are doubtful; see the notes after them.", "structure": {"cell": {"a": 5.703, "c": 5.557}, "sites": [["Ba", "2b", "1/3", "2/3", 0], ["Pt", "2a", 0, 0, 0.1271], ["O", "6c", 0.1502, 0.8498, 0.3757]], "relaxed_in": "r²SCAN", "starting_structure": "a calculated one from the Alexandria database"}, "values": {"refractive_index_at_long_wavelengths": 2.17, "electronic_permittivity": 4.73, "refractive_index_at_589_nm": 2.24, "refractive_index_at_589_nm_by_polarisation": {"across c": 2.14, "along c": 2.44}, "birefringence_at_long_wavelengths": 0.272, "birefringence_at_589_nm": 0.3, "abbe_number": 24, "onset_of_direct_absorption_at_1_per_μm_eV": 4.12, "onset_above_band_gap_eV": 0.39, "onset_of_direct_absorption_at_10_per_μm_eV": 4.52, "direct_absorption_at_589_nm_per_μm": 0, "efficiency_of_an_ideal_solar_cell_0.5_μm_thick_by_direct_absorption_percent": 0.0}, "ground_state": {"method": "r²SCAN", "program": "dft", "energy_above_hull_meV_per_atom": 23, "magnetic_order": "none"}, "notes_on_the_results": {"notes": ["Every transition is moved up by 1.37 eV, which makes the least direct gap 3.79 eV, as in HSE06. The band gap in HSE06 is 3.73 eV, and without phonons nothing is absorbed between the two.", "The transition across r²SCAN's least direct gap, at M, is forbidden or nearly so: its Kane energy 2|p|²/m is under 0.01 eV. The first transition at that point whose mean Kane energy is 1 eV or more lies 2.30 eV higher.", "Direct absorption that is under 1 per μm, but can still matter in a thick piece, begins at the least direct gap of 3.79 eV.", "The polarisations' onsets lie close together: their spread, from where one reaches 1 per μm to where all do, is 0.02 eV.", "Up to 11 eV, the mean ε₂, smoothed, has peaks of 2.6 at 4.8 eV, 12 at 6.1 eV and 4.9 at 9.1 eV.", "Spin–orbit coupling, which is left out, narrows the least direct gap by 0.18 eV, and may move the onsets by as much.", "The remaining notes are on the crystal's structure and ground state.", "The crystal lies 23 meV per atom above another structure of this formula, one built by analogy with a form of BaMnO₃, in space group P6_3cm."]}, "run_times": {"this_property": ["HSE06 single point with band energies (10 atoms, 4×4×4 k-mesh, bands at 3 k-points): 26 s on 16 vCPUs (AMD EPYC).", "r²SCAN single point with independent-particle optics, 2 runs (10 atoms, 5×5×5 k-mesh): 7 s (1 k-point for the optics, 36 empty bands) and 4.5 min (53 empty bands) on 4 vCPUs (AMD EPYC).", "Together these used 25 vCPU-minutes."]}}